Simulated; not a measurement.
{"formula": "KGeH3", "space_group": "P2_1/m", "property": "point defect", "of": {"defect": "Na on K's site"}, "method": {"name": "r²SCAN supercell at one k-point, searched from several starting structures in PBEsol, corrected for its size, and set against HSE06's band edges", "program": "VASP 6.6.1, with our DFT code for the band edges and the permittivity, and pydefect 0.10.1 for the correction"}, "notes": ["Charges from +2 to −2 were calculated, in a supercell of 60 atoms whose images lie 10.7 Å apart. There, at one mean-value k-point, away from Γ, VASP relaxed 17 defect structures with PBEsol, and then, with r²SCAN, the best at each charge that the defect held. A relaxation stops, often at its first step in the second functional, once it is predicted to gain under 4 meV more in the first or 8 meV in the second, and that gain is counted. One that runs out of steps may have up to 50 meV left. The size correction (after Kumagai and Oba) uses a static permittivity of 5.8 to 7.5 by axis.", "An electron that might trap itself beside it wasn't sought. This Na has no valence electron left to give once the defect's charge is 0, so at +2 the further holes are on the host's atoms. Only the nearest neighbours are listed, so longer bonds may be left out.", "The remaining notes are on the crystal's structure and ground state.", "The gap in r²SCAN is typically 20 to 30% too narrow, by our tests."], "caution": "Some of these results are doubtful; see the notes after them.", "values": {"stable_charges": null, "transition_levels": null, "formation_energy_with_fermi_level_at_valence_band_top_eV": null, "formation_energy_with_fermi_level_in_mid_gap_eV": null}, "structure": {"cell": {"a": 4.789, "b": 5.369, "c": 6.956, "beta": 110.13}, "sites": [["K", "2e", 0.1412, 0.25, 0.2529], ["Ge", "2e", 0.3817, 0.25, 0.8195], ["H", "2e", 0.7221, 0.25, 0.8363], ["H", "4f", 0.3018, 0.0346, 0.649]], "relaxed_in": "r²SCAN", "starting_structure": "a calculated one, made by putting other elements into a structure from the Materials Project or the Crystallography Open Database and relaxing it with the learned potential PET-OMat"}, "ground_state": {"method": "r²SCAN", "program": "our DFT code", "energy_above_hull_meV_per_atom": 0, "magnetic_order": "none"}, "notes_on_the_results": {"notes": ["The band edges are HSE06's, by our DFT code, 3.1 eV apart. Aligned by the mean electrostatic potential, HSE06's valence-band top lies 0.22 eV below r²SCAN's, and its conduction-band bottom 0.28 eV above r²SCAN's, whose gap is 2.61 eV with the supercell's settings. Unless it is said below, a deep level stays put while those edges move, so its depth changes by that edge's shift.", "The defect's levels aren't settled, since at a charge of +2 the whole cell rearranged. Started from the same rearrangement, the perfect supercell gains nothing that matters in PBEsol, so the rearrangement is the defect's own, and reaches too far for this cell.", "The study goes on without counting those runs of the defect, so none of the numbers below is settled. The perfect crystal itself may gain by the distortion that one of the defect's states sets off. As the Fermi level rises through the gap, the defect's charge goes from +2 to +1, then 0. (+2/+1) isn't settled: it comes out 0.30 eV above the valence-band top and 2.81 eV below the conduction-band bottom, but would move towards the trapped hole's level by as much as that one is too deep. The crossing (+2/0) doesn't depend on that, and lies 0.49 eV above the valence-band top. (+1/0) lies 0.69 eV above the valence-band top and 2.43 eV below the conduction-band bottom: its hole traps itself on a pair of Ge that were 3.52 Å apart. That comes from the closed shell's own orbital, counted from the band edge, which avoids the self-interaction that spreads such a carrier. This level moves with that edge, so HSE06's shift is no part of its depth. This study doesn't try the perfect crystal, which may trap a hole as deeply by itself.", "At a charge of 0, it has 9 H at 2.58 to 3.01 Å, where K had 9 H at 2.84 to 2.94 Å, and lies 0.3 Å off the site. At a charge of +2, it has 8 H at 2.27 to 2.84 Å, where K had 9 H at 2.84 to 2.94 Å (of which 1 H is now 3.46 Å away), and lies 0.7 Å off the site, and one H atom has moved 1.5 Å off its site. At a charge of +1 the defect has the trapped hole. It is shared by two Ge, which close from 3.52 to 2.85 Å and hold 33% of its orbital each.", "Formation energy, not settled: 0.48 eV with the Fermi level in mid-gap (−0.51 eV at the valence-band top and 0.48 eV at the conduction-band bottom), with chemical potentials, counted from the elements at 0 K, of −0.48 eV for Na and −0.62 eV for K, in equilibrium with elemental Ge, solid NaH from the Materials Project and solid KGeH (structure by analogy). By these energies the crystal can't form from H₂ at 1000 K and 1 bar (−0.71 eV for H), so the growth that needs the least of that gas is taken, whether or not it is the best. Where the energy is below zero, the defect would form until it had moved the Fermi level.", "At a charge of +1 the defect can capture an electron from the conduction-band bottom, which frees 2.43 eV. Its luminescence isn't settled, since its levels aren't, so these numbers are only for information. The atoms then move, by 6.3 amu^½ Å in mass-weighted distance, and give 1.20 eV to phonons, so the emission peaks at 1.23 eV. Of that relaxation, 0.25 eV is the correction for the cell's size, mostly for the ions' polarisation beyond it. The motion and its forces are only those within the cell. By the forces that set off that motion, the phonons' mean energy is 79 meV, and so the Huang–Rhys factor is 15. That makes the band 0.72 eV wide at half its height in the cold, and 0.76 eV at 300 K. The two states' parabolas cross 0.32 eV up, which is the classical barrier to capture without light. Any error in HSE06's gap passes into these energies.", "At a charge of +2 at least one starting structure didn't settle, or rearranged the whole cell, and is left out.", "These further numbers aren't settled. Another state at a charge of +2 isn't counted, since the whole cell rearranged. If it is counted, then by r²SCAN's own states, at +2, +1 and 0, without the trapped one, (+2/0) lies 0.69 eV above the valence-band top.", "Another form of this crystal is 3 meV per atom lower, so this one may be unstable to a distortion that this supercell can't hold."], "on_the_method": {"known_error": "This sort of defect wasn't checked systematically, but donors' levels deeper than 0.1 eV were 0.4 eV from measured ones on average, and anion vacancies' 0.6 eV; formation energies were 0.5 eV off for Schottky and Frenkel pairs, nearly all in halides, and a like calculation of neutral oxygen vacancies was 0.8 eV off."}}, "run_times": {"this_property": ["Our DFT code, r²SCAN single point, 2 runs (10 atoms): 7 s (60 k-points) and 13 s (216 k-points) on 4 vCPUs (Intel Xeon).", "Our DFT code, HSE06 single point (10 atoms, 60 k-points): 35 s on 16 vCPUs (Intel Xeon).", "Our DFT code, r²SCAN single point with band energies (10 atoms, 126 k-points, bands at 4 k-points): 11 s on 4 vCPUs (Intel Xeon).", "Our DFT code, r²SCAN DFPT Γ-point phonons, permittivity and Born charges with their ground state (10 atoms, 90 k-points, further k-points of its own for the field's response): 31 s on 16 vCPUs (Intel Xeon).", "pydefect, finite-size charge corrections, 21 runs: 2 s each on 4 vCPUs (Intel Xeon), summing to 42 s.", "Its runs, timed or not, include those on the perfect crystal, and any on an element, but not those behind its hull of competing phases."]}}